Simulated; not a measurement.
{"formula": "Hf5NiSn3", "space_group": "P6_3/mcm", "property": "electric field gradients and quadrupole couplings", "method": {"name": "r²SCAN", "program": "dft", "known_error": "In our tests on 74 crystals, 83 quadrupole couplings of various elements lay typically 10% from the measured ones, and within 25% four times in five, though small ones can be far off."}, "notes": ["The gradients are for atoms at rest. Vzz is the tensor's principal value of largest size. A coupling is the size of eQVzz/h, for the isotope's tabulated quadrupole moment Q (Stone, IAEA, INDC(NDS)-0833, 2021). A site's number counts its element's sites in the structure's order.", "Spin–orbit coupling is left out, which can move the gradients at and beside Hf and Sn. In our tests it moved some heavy elements' by next to nothing, and Bi's in Bi₂Se₃ by over half."], "caution": "Some of these results are doubtful; see the notes after them.", "structure": {"cell": {"a": 8.541, "c": 5.779}, "sites": [["Hf", "4d", "1/3", "2/3", 0], ["Hf", "6g", 0.252, 0, 0.25], ["Ni", "2b", 0, 0, 0], ["Sn", "6g", 0.6068, 0, 0.25]], "relaxed_in": "r²SCAN", "starting_structure": "a calculated one from the Materials Project"}, "values": {"sites": {"Hf1": {"Vzz_1e21_V_per_m2": -7.62, "asymmetry": 0.0, "Vzz_axis": "along c (towards a neighbouring Hf)", "isotope": "177Hf", "quadrupole_coupling_size_MHz": 621, "highest_NQR_line_MHz": 133}, "Hf2": {"Vzz_1e21_V_per_m2": -5.22, "asymmetry": 0.57, "Vzz_axis": "at right angles to c", "isotope": "177Hf", "quadrupole_coupling_size_MHz": 426, "highest_NQR_line_MHz": 88.1}, "Ni": {"Vzz_1e21_V_per_m2": null}, "Sn": {"Vzz_1e21_V_per_m2": 9.47, "asymmetry": 0.79}}}, "ground_state": {"method": "r²SCAN", "program": "dft", "energy_above_hull_meV_per_atom": 42, "magnetic_order": "none"}, "notes_on_the_results": {"notes": ["In 10²¹ V/m², Vzz comes out as +0.91 (asymmetry 0.00) at Ni. That isn't given as a value, since it changes much with the k-points.", "At Sn, a coarser mesh of k-points may change the gradient by up to a quarter, or by 0.04 × 10²¹ V/m² where it is small."]}, "run_times": {"this_property": ["r²SCAN single point with electric field gradients, 2 runs (18 atoms): 22 s (324 k-points) and 36 s (704 k-points) on 16 vCPUs (AMD EPYC)."]}}